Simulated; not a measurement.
{"film": "amorphous In–Ga–Zn oxide (In:Ga:Zn = 10:1:1)", "defect": "an oxygen vacancy", "method": "Plane-wave PAW DFT in VASP 6.6.1, with the potentials In_d, Ga_d_GW, Zn, O and H, at 450 eV, in a periodic amorphous cell of about 72 metal atoms, made self-consistent at the one k-point (¼, ¼, ¼). Each run begins with a rough one in PBEsol, which in a charged cell gives a BRMIX warning, as it starts from neutral atoms. Every run is a single point at a structure that r²SCAN relaxed in our DFT code, in a cell that a learned potential had quenched. A defect's structure is a minimum from a search about one site. It needn't be the lowest there, nor its charge the stable one. The cell has one defect for about 100 O, and a uniform background cancels any charge. Its O are matched to the perfect film's by the least movement, which also names any vacant site, and a distance from the defect is from the nearest of that site and its H. The O K edge is the absorption of X-rays by one O's 1s electron, in the dipole approximation, as the mean of three polarisations. The cell is made self-consistent, without spin, with a whole 1s electron or half of one taken from that O and from the cell, in the meta-GGA r²SCAN or LAK. With that density held, the empty levels are found at four special k-points. A line's energy is its level, plus the cost in total energy of the whole hole in the same functional, plus one constant for each method, which puts crystalline ZnO's highest peak at 537.6 eV, the median of seven published spectra, which span 1.1 eV. Lines are Gaussians, 1 eV wide at half height, and there are no vibrations or excitations of a second electron. Everything is for 528 to 548 eV. The edge is where the cross-section first reaches 0.25 Mb, the mean energy is weighted by it, and a peak is a maximum that stands out by 3% of the highest. An initial-state shift is the depth of r²SCAN's 1s level with no hole, less the mean in the perfect cell. For that, the levels of the half of the atoms that lie furthest from the defect are aligned with the perfect cell's. The O is the hydroxyl's, or at a vacancy the one within 4 Å whose level the vacancy changes most, up or down. It's compared with the O at the same site of the perfect film. A film's spectrum would be the mean over all its O. The initial-state shifts aren't corrected for the charged defect's periodic images or background. In, Ga and Zn count as bonded to O within 2.65, 2.35 and 2.5 Å, and to H within 2.45, 2.2 and 2.25, and H to O within 1.3.", "film's_making": "The film is modelled by 7 cubic, periodic and stoichiometric cells of 177 atoms, with no surface and no hydrogen of their own. A learned potential cooled each from a melt, at 30 K/ps from 1,900 to 700 K, at no pressure. Most compositions were cooled more slowly, but those like this one then tend to crystallise. 1 more of this film's cells was dropped for beginning to crystallise. r²SCAN relaxed the cells to zero pressure, though a cube keeps a shear stress of about 1 GPa, and aged them: it put a vacancy (neutral, and +2) or a proton at each O, or a hydride beside each metal atom, relaxed, undid that and relaxed again, and kept any form that was over 0.04 eV lower with no O–O or metal–metal bond. A wider search can still find lower ones. A sputtered or ALD film isn't made so, and its structure may differ.", "known_errors": "At three sites in r²SCAN with a whole hole, a 3×3×3 mesh in place of the four k-points changed the cross-section by 1% on average, and moved the edge and peaks by at most 0.1 eV, though a faint peak can come or go. No larger cell was tried, and no second code has repeated a spectrum.", "lab_check": "Six measured peaks of crystalline β-Ga₂O₃, In₂O₃ and Mg(OH)₂ were compared with our nearest ones. On the scale that we had fixed beforehand, from the highest peaks of ZnO and MgO, r²SCAN's with a whole hole were 1.0 eV off on average, or 30% of the peaks' spacing, which misses our bar of 15%. That matched different peaks of MgO, so after seeing the spectra we set the scale here on ZnO alone. On it the miss is 0.5 eV (15%) with a whole hole in either functional, which is no fresh test. Half a hole does as well on the oxides, but gives no separate first peak in the hydroxide. The heights weren't checked, and we found no measured spectrum of a film like these or of a defect.", "series": "O K edges: oxygen vacancies in amorphous In–Ga–Zn oxide (In:Ga:Zn = 10:1:1)", "cell": {"name": "cell 3, site 85", "atoms_with_no_defect": "In60 Ga6 Zn6 O105", "side_Å": 13.24, "film's_density_g/cm³": 6.57}, "charge": "+2", "metals_about_the_vacant_site_in_the_perfect_film": "In3", "atoms_within_4_Å_of_the_defect_or_described_below,_by_their_numbers_in_this_cell,_xyz_in_Å": "the vacant site: 0.00 0.00 0.00; O 105: -0.06 -0.72 1.17; In 18: -1.11 1.22 -1.32; In 28: 1.39 0.60 1.73; O 132: -0.06 -0.20 -2.48; In 3: 0.63 -1.93 -1.53; In 5: -2.00 -0.50 2.07; O 175: -2.86 -1.24 0.32; O 152: 1.86 -2.55 0.02; O 118: 0.46 2.41 -2.01; O 88: -1.72 2.69 -0.09; O 94: 0.91 2.63 1.83; O 96: 2.55 -0.94 -1.98; O 79: 3.24 0.14 1.04; In 14: 0.82 -2.81 1.82; O 114: -1.36 -2.58 -1.87; O 171: -2.71 0.31 -2.33; In 41: 1.79 0.70 -3.18", "about_this_form": ["A wider search in r²SCAN has since found a lower form at this site and charge.", "The perfect film here is a lower form of the cell, to which the search for this defect led."], "O": "atom 105", "is": "the most changed O within 4 Å", "neighbours_(and_how_many_O_each_metal_has)": "In at 2.03 Å (4 O), In at 2.15 Å (5 O), In at 2.36 Å (6 O)", "from_the_defect_Å": 1.37, "in_the_perfect_film": "In at 2.13 Å (5 O), In at 2.14 Å (5 O), In at 2.16 Å (5 O), In at 2.22 Å (6 O)", "moved_from_there_Å": 1.34, "initial-state_shift_in_r²SCAN_eV": 0.6, "of_which_the_change_from_the_perfect_film_eV": 0.62, "absorption_in_the_perfect_film": {"cross-section_in_Mb_at_every_0.5_eV_from_528_eV": {"r²SCAN, whole hole": "0.00 0.00 0.00 0.00 0.01 0.05 0.12 0.24 0.46 0.71 0.93 0.98 0.79 0.58 0.52 0.59 0.68 0.66 0.59 0.53 0.54 0.61 0.64 0.64 0.65 0.63 0.61 0.57 0.55 0.52 0.43 0.36 0.35 0.35 0.38 0.43 0.44 0.41 0.37 0.34 0.34", "r²SCAN, half a hole": "0.00 0.00 0.00 0.01 0.04 0.09 0.18 0.32 0.51 0.75 0.97 1.01 0.82 0.65 0.66 0.74 0.78 0.75 0.65 0.61 0.68 0.73 0.74 0.77 0.76 0.73 0.71 0.72 0.72 0.61 0.50 0.44 0.41 0.43 0.47 0.50 0.50 0.47 0.43 0.41 0.39", "LAK, whole hole": "0.00 0.00 0.00 0.00 0.02 0.06 0.13 0.26 0.47 0.69 0.87 0.91 0.75 0.58 0.55 0.61 0.66 0.62 0.56 0.52 0.52 0.57 0.59 0.59 0.60 0.60 0.58 0.56 0.54 0.52 0.44 0.37 0.34 0.34 0.37 0.42 0.43 0.40 0.36 0.34 0.34"}, "peaks_in_eV_(and_Mb)": {"r²SCAN, whole hole": "533.3 (0.99), 536.1 (0.68), 540.0 (0.65), 545.8 (0.44)", "r²SCAN, half a hole": "533.3 (1.02), 536.0 (0.78), 539.7 (0.78), 545.8 (0.50)", "LAK, whole hole": "533.3 (0.92), 536.0 (0.66), 540.2 (0.60), 545.8 (0.43)"}, "edge_eV": {"r²SCAN, whole hole": 531.52, "r²SCAN, half a hole": 531.28, "LAK, whole hole": 531.47}, "mean_energy_eV": {"r²SCAN, whole hole": 538.7, "r²SCAN, half a hole": 538.79, "LAK, whole hole": 538.7}}, "absorption_with_the_defect": {"cross-section_in_Mb_at_every_0.5_eV_from_528_eV": {"r²SCAN, whole hole": "0.00 0.00 0.00 0.01 0.09 0.22 0.31 0.49 0.82 1.09 1.10 0.97 0.84 0.67 0.53 0.49 0.52 0.53 0.48 0.48 0.47 0.46 0.42 0.37 0.36 0.36 0.35 0.35 0.37 0.36 0.36 0.38 0.39 0.39 0.41 0.44 0.45 0.47 0.46 0.44 0.44", "r²SCAN, half a hole": "0.00 0.00 0.00 0.03 0.12 0.25 0.39 0.59 0.87 1.11 1.19 1.20 1.07 0.85 0.73 0.71 0.71 0.64 0.64 0.63 0.59 0.56 0.50 0.45 0.45 0.43 0.41 0.42 0.42 0.40 0.42 0.44 0.43 0.44 0.45 0.46 0.49 0.50 0.48 0.47 0.50", "LAK, whole hole": "0.00 0.00 0.00 0.03 0.13 0.24 0.29 0.52 0.88 1.08 1.02 0.89 0.79 0.66 0.53 0.49 0.51 0.51 0.46 0.46 0.46 0.45 0.42 0.37 0.34 0.34 0.34 0.34 0.36 0.37 0.38 0.39 0.38 0.36 0.39 0.43 0.46 0.47 0.45 0.43 0.43"}, "peaks_in_eV_(and_Mb)": {"r²SCAN, whole hole": "532.7 (1.13), 536.3 (0.54), 546.5 (0.47)", "r²SCAN, half a hole": "533.3 (1.21), 546.3 (0.50)", "LAK, whole hole": "532.6 (1.09), 536.3 (0.52), 546.4 (0.47)"}, "edge_eV": {"r²SCAN, whole hole": 530.66, "r²SCAN, half a hole": 530.5, "LAK, whole hole": 530.56}, "mean_energy_eV": {"r²SCAN, whole hole": 538.09, "r²SCAN, half a hole": 537.95, "LAK, whole hole": 538.06}}, "change_from_the_perfect_film_eV": {"edge": {"r²SCAN, whole hole": -0.86, "r²SCAN, half a hole": -0.78, "LAK, whole hole": -0.91}, "mean energy": {"r²SCAN, whole hole": -0.61, "r²SCAN, half a hole": -0.84, "LAK, whole hole": -0.63}}, "run_times": ["r²SCAN ground state, with core levels and field gradients, in VASP, 2 runs (176 to 177 atoms): 736 to 953 s each on 16 vCPUs (AMD EPYC, Intel Xeon).", "r²SCAN single point with a core hole, and its absorption at that density, in VASP, 2 runs (176 to 177 atoms): 2,349 to 3,448 s each on 16 vCPUs (AMD EPYC, Intel Xeon).", "r²SCAN single point with half a core hole, and its absorption at that density, in VASP, 2 runs (176 to 177 atoms): 2,427 to 3,478 s each on 16 vCPUs (AMD EPYC).", "LAK single point with a core hole, and its absorption at that density, in VASP, 2 runs (176 to 177 atoms): 1,849 to 2,751 s each on 16 vCPUs (AMD EPYC, Intel Xeon).", "LAK ground state, with core levels and field gradients, in VASP, 2 runs (176 to 177 atoms): 728 to 1,011 s each on 16 vCPUs (Intel Xeon)."]}